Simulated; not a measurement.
{"material": "amorphous NbTaO₅ on GaN", "family": "amorphous insulators on GaN and silicon carbide", "design": {"channel": "GaN", "host": "Nb", "guest": "Ta", "share": 0.5, "nitrogen": 0}, "what": "one periodic stack of amorphous NbTaO₅ and GaN(0001), with two interfaces", "formula": "Ga120Nb15Ta15H18N120O84", "method": "Quenched from the melt with the learned potential PET-MAD, and partly relaxed in r²SCAN with the channel's inner planes held. The barriers use this stack's line-up, HSE06 edges for the channel, and dielectric-dependent PBE0 edges for the vibrating glass. The channel is two mirrored halves, whose backs are capped with hydrogen and face each other across a gap.", "check_against_measurements": {"summary": "Barriers for holes were compared with 18 photoemission values from three groups, mostly of simple oxides on GaN. A change of insulator within one group's values was 0.63 eV off, against 1.03 eV for predicting no change, but among the metal oxides alone it was hardly better than predicting no change. Barriers for electrons failed the same check (1.6 eV off, no better than no change), and oxynitrides, the interface's own dipole and the other properties are unchecked.", "properties": {"barrier for holes": {"bar": "missed, with an error in a change of 0.63 eV, where 0.5 was allowed and predicting no change gives 1.03", "least_change_taken_as_resolved": "0.65 eV"}}, "failed": {"barrier for electrons": "an error in a change of 1.63 eV, against a bar of 0.50 and 1.60 for predicting no change"}}, "known_limit": "Against 12 measured cases on GaN and SiC, ten of this method's conduction edges were within about 0.8 eV, as often high as low. MgO's was about 3 eV too low, and that of an oxide of Al and Ti 1.5 eV too high. So a change in the barrier for electrons between insulators was no better than predicting none.", "caveats": ["By our own rule, a cell is partly crystallised if its cations' strongest Bragg peak is over half a perfect crystal's. Glassy ones have 0.15 to 0.4 of it, and some lie between.", "The hybrid's gaps of these glasses can miss those of real films by about 2 eV either way. Silica's is 9.9 eV against a measured 8.9 (Afanas'ev and Stesmans, 2000), and MgO's barriers on GaN are 2.3 eV for holes and 0.1 for electrons, against a measured 1.2 and 2.8 (Supardan and colleagues, 2019)."], "against_photoemission": "This very pair wasn't compared. In the check's Ta₂O₅ on GaN, the insulator's conduction edge over the channel's valence edge is 0.78 eV above one group's measured value, and the barrier for holes is 0.44 eV above one group's measured value. This design may miss by another amount.", "quench_ps": 13.8, "partly_crystallised": false, "strongest_bragg_peak_of_the_cations": 0.302, "barriers_ev": {"electrons": 0.731, "holes": 1.205}, "r2scan_gap_at_one_k_point_ev": 2.253, "largest_force_left_ev_angstrom": 0.061, "structure_from_learned_potential": {"lattice_angstrom": [[9.567, 5.524, 0.0], [-9.567, 5.524, 0.0], [0.0, 0.0, 50.24]], "sites_fractional": [["Ga", 0.9935, 0.4994, 0.5594], ["Ga", 0.164, 0.8322, 0.5585], ["Ga", 0.9977, 0.997, 0.5568], ["Ga", 0.1596, 0.3286, 0.5588], ["Ga", 0.3312, 0.6692, 0.5595], ["Ga", 0.3298, 0.165, 0.5575], ["Ga", 0.497, 0.4983, 0.5577], ["Ga", 0.665, 0.8297, 0.559], ["Ga", 0.4972, 0.0015, 0.5571], ["Ga", 0.6645, 0.3351, 0.5567], ["Ga", 0.8321, 0.6672, 0.5568], ["Ga", 0.8275, 0.1638, 0.5573], ["N", 0.1627, 0.6644, 0.5463], ["N", 0.3285, 0.9985, 0.5451], ["N", 0.1636, 0.166, 0.5448], ["N", 0.3273, 0.4991, 0.5472], ["N", 0.4998, 0.8338, 0.5461], ["N", 0.4951, 0.3311, 0.5453], ["N", 0.6641, 0.6643, 0.5448], ["N", 0.8307, 0.9978, 0.5458], ["N", 0.663, 0.1672, 0.5449], ["N", 0.8313, 0.501, 0.5446], ["N", 0.9996, 0.8321, 0.5448], ["N", 0.9952, 0.3326, 0.5465], ["Ga", 0.166, 0.6662, 0.5073], ["Ga", 0.3322, 0.9996, 0.5065], ["Ga", 0.1664, 0.1668, 0.5065], ["Ga", 0.3323, 0.5001, 0.5074], ["Ga", 0.5002, 0.833, 0.5071], ["Ga", 0.4993, 0.3331, 0.5066], ["Ga", 0.6666, 0.6666, 0.5065], ["Ga", 0.8328, 0.9992, 0.5068], ["Ga", 0.6661, 0.1668, 0.5063], ["Ga", 0.8337, 0.5005, 0.5064], ["Ga", 0.0004, 0.8331, 0.5064], ["Ga", 0.9996, 0.3337, 0.5072], ["N", 0.0, 0.5, 0.494], ["N", 0.1667, 0.8333, 0.494], ["N", 0.0, 0.0, 0.494], ["N", 0.1667, 0.3333, 0.494], ["N", 0.3333, 0.6667, 0.494], ["N", 0.3333, 0.1667, 0.494], ["N", 0.5, 0.5, 0.494], ["N", 0.6667, 0.8333, 0.494], ["N", 0.5, 0.0, 0.494], ["N", 0.6667, 0.3333, 0.494], ["N", 0.8333, 0.6667, 0.494], ["N", 0.8333, 0.1667, 0.494], ["Ga", 0.0, 0.5, 0.4551], ["Ga", 0.1667, 0.8333, 0.4551], ["Ga", 0.0, 0.0, 0.4551], ["Ga", 0.1667, 0.3333, 0.4551], ["Ga", 0.3333, 0.6667, 0.4551], ["Ga", 0.3333, 0.1667, 0.4551], ["Ga", 0.5, 0.5, 0.4551], ["Ga", 0.6667, 0.8333, 0.4551], ["Ga", 0.5, 0.0, 0.4551], ["Ga", 0.6667, 0.3333, 0.4551], ["Ga", 0.8333, 0.6667, 0.4551], ["Ga", 0.8333, 0.1667, 0.4551], ["N", 0.1667, 0.6667, 0.4423], ["N", 0.3333, 1.0, 0.4423], ["N", 0.1667, 0.1667, 0.4423], ["N", 0.3333, 0.5, 0.4423], ["N", 0.5, 0.8333, 0.4423], ["N", 0.5, 0.3333, 0.4423], ["N", 0.6667, 0.6667, 0.4423], ["N", 0.8333, 1.0, 0.4423], ["N", 0.6667, 0.1667, 0.4423], ["N", 0.8333, 0.5, 0.4423], ["N", 0.0, 0.8333, 0.4423], ["N", 1.0, 0.3333, 0.4423], ["Ga", 0.1667, 0.6667, 0.4034], ["Ga", 0.3333, 1.0, 0.4034], ["Ga", 0.1667, 0.1667, 0.4034], ["Ga", 0.3333, 0.5, 0.4034], ["Ga", 0.5, 0.8333, 0.4034], ["Ga", 0.5, 0.3333, 0.4034], ["Ga", 0.6667, 0.6667, 0.4034], ["Ga", 0.8333, 1.0, 0.4034], ["Ga", 0.6667, 0.1667, 0.4034], ["Ga", 0.8333, 0.5, 0.4034], ["Ga", 0.0, 0.8333, 0.4034], ["Ga", 1.0, 0.3333, 0.4034], ["N", 0.0, 0.5, 0.3906], ["N", 0.1667, 0.8333, 0.3906], ["N", 0.0, 0.0, 0.3906], ["N", 0.1667, 0.3333, 0.3906], ["N", 0.3333, 0.6667, 0.3906], ["N", 0.3333, 0.1667, 0.3906], ["N", 0.5, 0.5, 0.3906], ["N", 0.6667, 0.8333, 0.3906], ["N", 0.5, 0.0, 0.3906], ["N", 0.6667, 0.3333, 0.3906], ["N", 0.8333, 0.6667, 0.3906], ["N", 0.8333, 0.1667, 0.3906], ["Ga", 0.0, 0.5, 0.3517], ["Ga", 0.1667, 0.8333, 0.3517], ["Ga", 0.0, 0.0, 0.3517], ["Ga", 0.1667, 0.3333, 0.3517], ["Ga", 0.3333, 0.6667, 0.3517], ["Ga", 0.3333, 0.1667, 0.3517], ["Ga", 0.5, 0.5, 0.3517], ["Ga", 0.6667, 0.8333, 0.3517], ["Ga", 0.5, 0.0, 0.3517], ["Ga", 0.6667, 0.3333, 0.3517], ["Ga", 0.8333, 0.6667, 0.3517], ["Ga", 0.8333, 0.1667, 0.3517], ["N", 0.1667, 0.6667, 0.3389], ["N", 0.3333, 1.0, 0.3389], ["N", 0.1667, 0.1667, 0.3389], ["N", 0.3333, 0.5, 0.3389], ["N", 0.5, 0.8333, 0.3389], ["N", 0.5, 0.3333, 0.3389], ["N", 0.6667, 0.6667, 0.3389], ["N", 0.8333, 1.0, 0.3389], ["N", 0.6667, 0.1667, 0.3389], ["N", 0.8333, 0.5, 0.3389], ["N", 0.0, 0.8333, 0.3389], ["N", 1.0, 0.3333, 0.3389], ["H", 0.3333, 1.0, 0.3186], ["H", 0.1667, 0.1667, 0.3186], ["H", 0.3333, 0.5, 0.3186], ["H", 0.5, 0.8333, 0.3186], ["H", 0.6667, 0.6667, 0.3186], ["H", 0.6667, 0.1667, 0.3186], ["H", 0.8333, 0.5, 0.3186], ["H", 0.0, 0.8333, 0.3186], ["H", 1.0, 0.3333, 0.3186], ["Ga", 0.9981, 0.4999, 0.0018], ["Ga", 0.1679, 0.837, 0.0006], ["Ga", 0.0014, 0.0049, 0.9986], ["Ga", 0.1711, 0.3434, 0.0011], ["Ga", 0.3382, 0.6771, 0.0043], ["Ga", 0.3349, 0.1776, 0.9977], ["Ga", 0.4983, 0.506, 0.0009], ["Ga", 0.6697, 0.8359, 0.0001], ["Ga", 0.5042, 0.0049, 0.9991], ["Ga", 0.6667, 0.3358, 0.999], ["Ga", 0.8293, 0.6647, 0.0004], ["Ga", 0.8414, 0.1736, 0.9972], ["N", 0.1643, 0.669, 0.0136], ["N", 0.3358, 0.0085, 0.0111], ["N", 0.1678, 0.172, 0.012], ["N", 0.3358, 0.5068, 0.0148], ["N", 0.5089, 0.8443, 0.014], ["N", 0.5007, 0.3389, 0.0121], ["N", 0.6663, 0.669, 0.0138], ["N", 0.836, 0.0058, 0.0116], ["N", 0.6738, 0.1717, 0.0116], ["N", 0.831, 0.5006, 0.0133], ["N", 0.9981, 0.8358, 0.0116], ["N", 0.0014, 0.3351, 0.0133], ["Ga", 0.1656, 0.6666, 0.0523], ["Ga", 0.3345, 0.0021, 0.0508], ["Ga", 0.1671, 0.1671, 0.0511], ["Ga", 0.3339, 0.5002, 0.0527], ["Ga", 0.5028, 0.836, 0.0522], ["Ga", 0.5002, 0.3339, 0.0511], ["Ga", 0.6664, 0.6669, 0.0519], ["Ga", 0.8339, 0.0015, 0.0508], ["Ga", 0.6687, 0.1676, 0.0507], ["Ga", 0.8321, 0.4996, 0.0518], ["Ga", 0.9992, 0.8338, 0.0511], ["Ga", 0.9995, 0.3325, 0.0517], ["N", 0.0, 0.5, 0.0644], ["N", 0.1667, 0.8333, 0.0644], ["N", 0.0, 0.0, 0.0644], ["N", 0.1667, 0.3333, 0.0644], ["N", 0.3333, 0.6667, 0.0644], ["N", 0.3333, 0.1667, 0.0644], ["N", 0.5, 0.5, 0.0644], ["N", 0.6667, 0.8333, 0.0644], ["N", 0.5, 0.0, 0.0644], ["N", 0.6667, 0.3333, 0.0644], ["N", 0.8333, 0.6667, 0.0644], ["N", 0.8333, 0.1667, 0.0644], ["Ga", 0.0, 0.5, 0.1034], ["Ga", 0.1667, 0.8333, 0.1034], ["Ga", 0.0, 0.0, 0.1034], ["Ga", 0.1667, 0.3333, 0.1034], ["Ga", 0.3333, 0.6667, 0.1034], ["Ga", 0.3333, 0.1667, 0.1034], ["Ga", 0.5, 0.5, 0.1034], ["Ga", 0.6667, 0.8333, 0.1034], ["Ga", 0.5, 0.0, 0.1034], ["Ga", 0.6667, 0.3333, 0.1034], ["Ga", 0.8333, 0.6667, 0.1034], ["Ga", 0.8333, 0.1667, 0.1034], ["N", 0.1667, 0.6667, 0.1161], ["N", 0.3333, 1.0, 0.1161], ["N", 0.1667, 0.1667, 0.1161], ["N", 0.3333, 0.5, 0.1161], ["N", 0.5, 0.8333, 0.1161], ["N", 0.5, 0.3333, 0.1161], ["N", 0.6667, 0.6667, 0.1161], ["N", 0.8333, 1.0, 0.1161], ["N", 0.6667, 0.1667, 0.1161], ["N", 0.8333, 0.5, 0.1161], ["N", 0.0, 0.8333, 0.1161], ["N", 1.0, 0.3333, 0.1161], ["Ga", 0.1667, 0.6667, 0.1551], ["Ga", 0.3333, 1.0, 0.1551], ["Ga", 0.1667, 0.1667, 0.1551], ["Ga", 0.3333, 0.5, 0.1551], ["Ga", 0.5, 0.8333, 0.1551], ["Ga", 0.5, 0.3333, 0.1551], ["Ga", 0.6667, 0.6667, 0.1551], ["Ga", 0.8333, 1.0, 0.1551], ["Ga", 0.6667, 0.1667, 0.1551], ["Ga", 0.8333, 0.5, 0.1551], ["Ga", 0.0, 0.8333, 0.1551], ["Ga", 1.0, 0.3333, 0.1551], ["N", 0.0, 0.5, 0.1678], ["N", 0.1667, 0.8333, 0.1678], ["N", 0.0, 0.0, 0.1678], ["N", 0.1667, 0.3333, 0.1678], ["N", 0.3333, 0.6667, 0.1678], ["N", 0.3333, 0.1667, 0.1678], ["N", 0.5, 0.5, 0.1678], ["N", 0.6667, 0.8333, 0.1678], ["N", 0.5, 0.0, 0.1678], ["N", 0.6667, 0.3333, 0.1678], ["N", 0.8333, 0.6667, 0.1678], ["N", 0.8333, 0.1667, 0.1678], ["Ga", 0.0, 0.5, 0.2068], ["Ga", 0.1667, 0.8333, 0.2068], ["Ga", 0.0, 0.0, 0.2068], ["Ga", 0.1667, 0.3333, 0.2068], ["Ga", 0.3333, 0.6667, 0.2068], ["Ga", 0.3333, 0.1667, 0.2068], ["Ga", 0.5, 0.5, 0.2068], ["Ga", 0.6667, 0.8333, 0.2068], ["Ga", 0.5, 0.0, 0.2068], ["Ga", 0.6667, 0.3333, 0.2068], ["Ga", 0.8333, 0.6667, 0.2068], ["Ga", 0.8333, 0.1667, 0.2068], ["N", 0.1667, 0.6667, 0.2195], ["N", 0.3333, 1.0, 0.2195], ["N", 0.1667, 0.1667, 0.2195], ["N", 0.3333, 0.5, 0.2195], ["N", 0.5, 0.8333, 0.2195], ["N", 0.5, 0.3333, 0.2195], ["N", 0.6667, 0.6667, 0.2195], ["N", 0.8333, 1.0, 0.2195], ["N", 0.6667, 0.1667, 0.2195], ["N", 0.8333, 0.5, 0.2195], ["N", 0.0, 0.8333, 0.2195], ["N", 1.0, 0.3333, 0.2195], ["H", 0.3333, 1.0, 0.2398], ["H", 0.1667, 0.1667, 0.2398], ["H", 0.3333, 0.5, 0.2398], ["H", 0.5, 0.8333, 0.2398], ["H", 0.6667, 0.6667, 0.2398], ["H", 0.6667, 0.1667, 0.2398], ["H", 0.8333, 0.5, 0.2398], ["H", 0.0, 0.8333, 0.2398], ["H", 1.0, 0.3333, 0.2398], ["O", 0.0661, 0.7104, 0.87], ["Ta", 0.5815, 0.1597, 0.9372], ["O", 0.2758, 0.7044, 0.8373], ["O", 0.4655, 0.0042, 0.5931], ["Ta", 0.3229, 0.566, 0.9471], ["O", 0.7605, 0.7121, 0.9119], ["O", 0.1654, 0.8263, 0.9643], ["Nb", 0.5677, 0.4641, 0.8785], ["O", 0.6643, 0.7985, 0.5948], ["O", 0.6902, 0.5236, 0.6329], ["O", 0.5852, 0.6211, 0.8649], ["O", 0.817, 0.5573, 0.7321], ["Nb", 0.6223, 0.4136, 0.744], ["O", 0.8833, 0.1933, 0.9595], ["O", 0.0093, 0.0303, 0.9621], ["O", 0.8755, 0.7941, 0.69], ["O", 0.0104, 0.0811, 0.6864], ["Ta", 0.198, 0.3563, 0.884], ["O", 0.0246, 0.305, 0.9136], ["O", 0.5074, 0.5115, 0.594], ["O", 0.331, 0.2295, 0.9619], ["O", 0.9359, 0.2752, 0.8178], ["Ta", 0.6195, 0.4879, 0.813], ["Ta", 0.3549, 0.2808, 0.9265], ["O", 0.2977, 0.4652, 0.8511], ["O", 0.5588, 0.7602, 0.8238], ["O", 0.316, 0.7419, 0.6518], ["Nb", 0.4836, 0.7685, 0.6702], ["O", 0.1637, 0.8336, 0.5965], ["O", 0.2877, 0.3144, 0.7002], ["O", 0.0165, 0.9837, 0.5935], ["Nb", 0.946, 0.4072, 0.932], ["O", 0.5607, 0.4938, 0.715], ["O", 0.5715, 0.3773, 0.8436], ["O", 0.5482, 0.9457, 0.6362], ["O", 0.8495, 0.6842, 0.594], ["Ta", 0.1592, 0.1514, 0.6129], ["O", 0.31, 0.4456, 0.9166], ["O", 0.0706, 0.2123, 0.8606], ["O", 0.0643, 0.9852, 0.6418], ["O", 0.4441, 0.5932, 0.7533], ["Nb", 0.5968, 0.8668, 0.9008], ["O", 0.2692, 0.8209, 0.9066], ["O", 0.8593, 0.0775, 0.6432], ["O", 0.7064, 0.9119, 0.8688], ["O", 0.6717, 0.4293, 0.783], ["O", 0.1258, 0.2773, 0.5948], ["Nb", 0.398, 0.4978, 0.7223], ["Nb", 0.273, 0.8762, 0.6777], ["O", 0.7784, 0.1255, 0.5928], ["Nb", 0.8098, 0.4598, 0.6184], ["O", 0.5446, 0.4491, 0.9186], ["Nb", 0.8632, 0.922, 0.6663], ["Ta", 0.126, 0.7463, 0.9313], ["O", 0.0332, 0.8312, 0.9152], ["O", 0.6262, 0.2959, 0.9635], ["O", 0.515, 0.7107, 0.9252], ["O", 0.9722, 0.658, 0.637], ["Ta", 0.9989, 0.8107, 0.6188], ["O", 0.1662, 0.5827, 0.9334], ["Ta", 0.2006, 0.1628, 0.6795], ["Nb", 0.7282, 0.1064, 0.6275], ["O", 0.2441, 0.2488, 0.6458], ["Ta", 0.2967, 0.4035, 0.7753], ["O", 0.7597, 0.515, 0.8802], ["Nb", 0.0155, 0.1806, 0.8237], ["Nb", 0.665, 0.6597, 0.9443], ["O", 0.7482, 0.6722, 0.8185], ["Ta", 0.3537, 0.8592, 0.6161], ["O", 0.1651, 0.2496, 0.7977], ["O", 0.819, 0.9898, 0.917], ["O", 0.6839, 0.8792, 0.6773], ["O", 0.4345, 0.165, 0.9187], ["O", 0.2678, 0.0404, 0.6887], ["O", 0.1594, 0.1823, 0.9148], ["O", 0.8773, 0.805, 0.8623], ["O", 0.3307, 0.71, 0.5954], ["O", 0.7003, 0.8152, 0.9645], ["O", 0.4395, 0.902, 0.6906], ["Ta", 0.7416, 0.8238, 0.8403], ["O", 0.021, 0.849, 0.7398], ["O", 0.3073, 0.1649, 0.5945], ["O", 0.7632, 0.2895, 0.921], ["O", 0.7701, 0.2892, 0.6377], ["O", 0.4355, 0.7793, 0.8793], ["O", 0.8202, 0.8013, 0.6364], ["O", 0.9522, 0.5748, 0.9175], ["O", 0.5844, 0.0156, 0.9121], ["Ta", 0.3711, 0.6099, 0.8259], ["O", 0.4241, 0.355, 0.758], ["O", 0.408, 0.6309, 0.6959], ["O", 0.8702, 0.9837, 0.8212], ["O", 0.6782, 0.3605, 0.5927], ["O", 0.2673, 0.9306, 0.6417], ["O", 0.6035, 0.261, 0.7323], ["O", 0.3657, 0.7168, 0.9689], ["O", 0.1969, 0.4064, 0.9663], ["O", 0.1591, 0.5152, 0.8824], ["O", 0.9491, 0.4623, 0.9664], ["Nb", 0.9673, 0.1175, 0.935], ["O", 0.9585, 0.4906, 0.5953], ["O", 0.2109, 0.3868, 0.7431], ["Ta", 0.2322, 0.7012, 0.8742], ["Ta", 0.9042, 0.703, 0.8886], ["O", 0.1153, 0.739, 0.6958], ["O", 0.7818, 0.6207, 0.9647], ["O", 0.456, 0.4898, 0.8059], ["O", 0.4812, 0.5338, 0.964], ["Nb", 0.9521, 0.7238, 0.7158], ["O", 0.5171, 0.6634, 0.6438], ["Nb", 0.6293, 0.646, 0.6174], ["O", 0.3602, 0.3194, 0.8821], ["O", 0.2685, 0.5434, 0.7948], ["O", 0.5174, 0.0191, 0.9627]]}, "structure_after_r2scan": {"lattice_angstrom": [[9.567, 5.524, 0.0], [-9.567, 5.524, 0.0], [0.0, 0.0, 50.24]], "sites_fractional": [["Ga", 0.9936, 0.4976, 0.5598], ["Ga", 0.1636, 0.8297, 0.5578], ["Ga", 0.9991, 0.9948, 0.5579], ["Ga", 0.1598, 0.3271, 0.5588], ["Ga", 0.3311, 0.6666, 0.559], ["Ga", 0.3311, 0.1642, 0.5578], ["Ga", 0.4986, 0.498, 0.5578], ["Ga", 0.6667, 0.8289, 0.5593], ["Ga", 0.4969, 0.9991, 0.558], ["Ga", 0.6652, 0.3343, 0.557], ["Ga", 0.8336, 0.6662, 0.558], ["Ga", 0.8268, 0.1613, 0.558], ["N", 0.1628, 0.6618, 0.5461], ["N", 0.3296, 0.9975, 0.5453], ["N", 0.1641, 0.1641, 0.5452], ["N", 0.3281, 0.4972, 0.5471], ["N", 0.5005, 0.8323, 0.5464], ["N", 0.4959, 0.3305, 0.5454], ["N", 0.6662, 0.6638, 0.5451], ["N", 0.8328, 0.997, 0.5462], ["N", 0.6625, 0.1652, 0.5453], ["N", 0.8322, 0.5004, 0.5448], ["N", 0.9994, 0.8308, 0.5449], ["N", 0.9948, 0.3304, 0.5468], ["Ga", 0.1658, 0.6656, 0.5071], ["Ga", 0.3328, 0.9998, 0.5067], ["Ga", 0.1664, 0.1664, 0.5067], ["Ga", 0.3324, 0.4997, 0.5074], ["Ga", 0.5005, 0.8332, 0.5072], ["Ga", 0.4994, 0.333, 0.5066], ["Ga", 0.6672, 0.6666, 0.5067], ["Ga", 0.8333, 0.9992, 0.5071], ["Ga", 0.666, 0.1665, 0.5066], ["Ga", 0.8338, 0.5007, 0.5066], ["Ga", 0.9999, 0.8329, 0.5065], ["Ga", 0.9994, 0.3334, 0.5073], ["N", 0.0, 0.5, 0.494], ["N", 0.1667, 0.8333, 0.494], ["N", 0.0, 0.0, 0.494], ["N", 0.1667, 0.3333, 0.494], ["N", 0.3333, 0.6667, 0.494], ["N", 0.3333, 0.1667, 0.494], ["N", 0.5, 0.5, 0.494], ["N", 0.6667, 0.8333, 0.494], ["N", 0.5, 0.0, 0.494], ["N", 0.6667, 0.3333, 0.494], ["N", 0.8333, 0.6667, 0.494], ["N", 0.8333, 0.1667, 0.494], ["Ga", 0.0, 0.5, 0.4551], ["Ga", 0.1667, 0.8333, 0.4551], ["Ga", 0.0, 0.0, 0.4551], ["Ga", 0.1667, 0.3333, 0.4551], ["Ga", 0.3333, 0.6667, 0.4551], ["Ga", 0.3333, 0.1667, 0.4551], ["Ga", 0.5, 0.5, 0.4551], ["Ga", 0.6667, 0.8333, 0.4551], ["Ga", 0.5, 0.0, 0.4551], ["Ga", 0.6667, 0.3333, 0.4551], ["Ga", 0.8333, 0.6667, 0.4551], ["Ga", 0.8333, 0.1667, 0.4551], ["N", 0.1667, 0.6667, 0.4423], ["N", 0.3333, 1.0, 0.4423], ["N", 0.1667, 0.1667, 0.4423], ["N", 0.3333, 0.5, 0.4423], ["N", 0.5, 0.8333, 0.4423], ["N", 0.5, 0.3333, 0.4423], ["N", 0.6667, 0.6667, 0.4423], ["N", 0.8333, 1.0, 0.4423], ["N", 0.6667, 0.1667, 0.4423], ["N", 0.8333, 0.5, 0.4423], ["N", 0.0, 0.8333, 0.4423], ["N", 1.0, 0.3333, 0.4423], ["Ga", 0.1667, 0.6667, 0.4034], ["Ga", 0.3333, 1.0, 0.4034], ["Ga", 0.1667, 0.1667, 0.4034], ["Ga", 0.3333, 0.5, 0.4034], ["Ga", 0.5, 0.8333, 0.4034], ["Ga", 0.5, 0.3333, 0.4034], ["Ga", 0.6667, 0.6667, 0.4034], ["Ga", 0.8333, 1.0, 0.4034], ["Ga", 0.6667, 0.1667, 0.4034], ["Ga", 0.8333, 0.5, 0.4034], ["Ga", 0.0, 0.8333, 0.4034], ["Ga", 1.0, 0.3333, 0.4034], ["N", 0.0, 0.5, 0.3906], ["N", 0.1667, 0.8333, 0.3906], ["N", 0.0, 0.0, 0.3906], ["N", 0.1667, 0.3333, 0.3906], ["N", 0.3333, 0.6667, 0.3906], ["N", 0.3333, 0.1667, 0.3906], ["N", 0.5, 0.5, 0.3906], ["N", 0.6667, 0.8333, 0.3906], ["N", 0.5, 0.0, 0.3906], ["N", 0.6667, 0.3333, 0.3906], ["N", 0.8333, 0.6667, 0.3906], ["N", 0.8333, 0.1667, 0.3906], ["Ga", 0.0, 0.5, 0.3517], ["Ga", 0.1667, 0.8333, 0.3517], ["Ga", 0.0, 0.0, 0.3517], ["Ga", 0.1667, 0.3333, 0.3517], ["Ga", 0.3333, 0.6667, 0.3517], ["Ga", 0.3333, 0.1667, 0.3517], ["Ga", 0.5, 0.5, 0.3517], ["Ga", 0.6667, 0.8333, 0.3517], ["Ga", 0.5, 0.0, 0.3517], ["Ga", 0.6667, 0.3333, 0.3517], ["Ga", 0.8333, 0.6667, 0.3517], ["Ga", 0.8333, 0.1667, 0.3517], ["N", 0.1667, 0.6667, 0.3389], ["N", 0.3333, 1.0, 0.3389], ["N", 0.1667, 0.1667, 0.3389], ["N", 0.3333, 0.5, 0.3389], ["N", 0.5, 0.8333, 0.3389], ["N", 0.5, 0.3333, 0.3389], ["N", 0.6667, 0.6667, 0.3389], ["N", 0.8333, 1.0, 0.3389], ["N", 0.6667, 0.1667, 0.3389], ["N", 0.8333, 0.5, 0.3389], ["N", 0.0, 0.8333, 0.3389], ["N", 1.0, 0.3333, 0.3389], ["H", 0.3333, 1.0, 0.3186], ["H", 0.1667, 0.1667, 0.3186], ["H", 0.3333, 0.5, 0.3186], ["H", 0.5, 0.8333, 0.3186], ["H", 0.6667, 0.6667, 0.3186], ["H", 0.6667, 0.1667, 0.3186], ["H", 0.8333, 0.5, 0.3186], ["H", 0.0, 0.8333, 0.3186], ["H", 1.0, 0.3333, 0.3186], ["Ga", 0.9991, 0.4978, 0.0022], ["Ga", 0.1691, 0.8343, 0.0002], ["Ga", 0.0028, 0.0025, 0.999], ["Ga", 0.1724, 0.3406, 0.0012], ["Ga", 0.3389, 0.6744, 0.0039], ["Ga", 0.3359, 0.1743, 0.9981], ["Ga", 0.4998, 0.5034, 0.0011], ["Ga", 0.6709, 0.8333, 0.9997], ["Ga", 0.5071, 0.0032, 0.9992], ["Ga", 0.6677, 0.3329, 0.9988], ["Ga", 0.8308, 0.6625, 0.0007], ["Ga", 0.8435, 0.1718, 0.9971], ["N", 0.166, 0.6673, 0.0135], ["N", 0.3374, 0.0056, 0.011], ["N", 0.1693, 0.17, 0.0122], ["N", 0.3371, 0.505, 0.0147], ["N", 0.5095, 0.8411, 0.0137], ["N", 0.5023, 0.3364, 0.0121], ["N", 0.6676, 0.667, 0.0138], ["N", 0.8367, 0.0035, 0.0115], ["N", 0.6759, 0.1701, 0.0117], ["N", 0.8317, 0.4978, 0.0134], ["N", 0.0001, 0.8336, 0.0116], ["N", 0.0031, 0.333, 0.0134], ["Ga", 0.166, 0.6666, 0.0522], ["Ga", 0.3346, 0.0016, 0.0508], ["Ga", 0.1672, 0.167, 0.0512], ["Ga", 0.3339, 0.5001, 0.0526], ["Ga", 0.5027, 0.8356, 0.052], ["Ga", 0.5005, 0.3336, 0.0511], ["Ga", 0.6665, 0.6668, 0.052], ["Ga", 0.8337, 0.0012, 0.0508], ["Ga", 0.6689, 0.1674, 0.0507], ["Ga", 0.8321, 0.4992, 0.0518], ["Ga", 0.9996, 0.8334, 0.0511], ["Ga", 0.9997, 0.3321, 0.0518], ["N", 0.0, 0.5, 0.0644], ["N", 0.1667, 0.8333, 0.0644], ["N", 0.0, 0.0, 0.0644], ["N", 0.1667, 0.3333, 0.0644], ["N", 0.3333, 0.6667, 0.0644], ["N", 0.3333, 0.1667, 0.0644], ["N", 0.5, 0.5, 0.0644], ["N", 0.6667, 0.8333, 0.0644], ["N", 0.5, 0.0, 0.0644], ["N", 0.6667, 0.3333, 0.0644], ["N", 0.8333, 0.6667, 0.0644], ["N", 0.8333, 0.1667, 0.0644], ["Ga", 0.0, 0.5, 0.1034], ["Ga", 0.1667, 0.8333, 0.1034], ["Ga", 0.0, 0.0, 0.1034], ["Ga", 0.1667, 0.3333, 0.1034], ["Ga", 0.3333, 0.6667, 0.1034], ["Ga", 0.3333, 0.1667, 0.1034], ["Ga", 0.5, 0.5, 0.1034], ["Ga", 0.6667, 0.8333, 0.1034], ["Ga", 0.5, 0.0, 0.1034], ["Ga", 0.6667, 0.3333, 0.1034], ["Ga", 0.8333, 0.6667, 0.1034], ["Ga", 0.8333, 0.1667, 0.1034], ["N", 0.1667, 0.6667, 0.1161], ["N", 0.3333, 1.0, 0.1161], ["N", 0.1667, 0.1667, 0.1161], ["N", 0.3333, 0.5, 0.1161], ["N", 0.5, 0.8333, 0.1161], ["N", 0.5, 0.3333, 0.1161], ["N", 0.6667, 0.6667, 0.1161], ["N", 0.8333, 1.0, 0.1161], ["N", 0.6667, 0.1667, 0.1161], ["N", 0.8333, 0.5, 0.1161], ["N", 0.0, 0.8333, 0.1161], ["N", 1.0, 0.3333, 0.1161], ["Ga", 0.1667, 0.6667, 0.1551], ["Ga", 0.3333, 1.0, 0.1551], ["Ga", 0.1667, 0.1667, 0.1551], ["Ga", 0.3333, 0.5, 0.1551], ["Ga", 0.5, 0.8333, 0.1551], ["Ga", 0.5, 0.3333, 0.1551], ["Ga", 0.6667, 0.6667, 0.1551], ["Ga", 0.8333, 1.0, 0.1551], ["Ga", 0.6667, 0.1667, 0.1551], ["Ga", 0.8333, 0.5, 0.1551], ["Ga", 0.0, 0.8333, 0.1551], ["Ga", 1.0, 0.3333, 0.1551], ["N", 0.0, 0.5, 0.1678], ["N", 0.1667, 0.8333, 0.1678], ["N", 0.0, 0.0, 0.1678], ["N", 0.1667, 0.3333, 0.1678], ["N", 0.3333, 0.6667, 0.1678], ["N", 0.3333, 0.1667, 0.1678], ["N", 0.5, 0.5, 0.1678], ["N", 0.6667, 0.8333, 0.1678], ["N", 0.5, 0.0, 0.1678], ["N", 0.6667, 0.3333, 0.1678], ["N", 0.8333, 0.6667, 0.1678], ["N", 0.8333, 0.1667, 0.1678], ["Ga", 0.0, 0.5, 0.2068], ["Ga", 0.1667, 0.8333, 0.2068], ["Ga", 0.0, 0.0, 0.2068], ["Ga", 0.1667, 0.3333, 0.2068], ["Ga", 0.3333, 0.6667, 0.2068], ["Ga", 0.3333, 0.1667, 0.2068], ["Ga", 0.5, 0.5, 0.2068], ["Ga", 0.6667, 0.8333, 0.2068], ["Ga", 0.5, 0.0, 0.2068], ["Ga", 0.6667, 0.3333, 0.2068], ["Ga", 0.8333, 0.6667, 0.2068], ["Ga", 0.8333, 0.1667, 0.2068], ["N", 0.1667, 0.6667, 0.2195], ["N", 0.3333, 1.0, 0.2195], ["N", 0.1667, 0.1667, 0.2195], ["N", 0.3333, 0.5, 0.2195], ["N", 0.5, 0.8333, 0.2195], ["N", 0.5, 0.3333, 0.2195], ["N", 0.6667, 0.6667, 0.2195], ["N", 0.8333, 1.0, 0.2195], ["N", 0.6667, 0.1667, 0.2195], ["N", 0.8333, 0.5, 0.2195], ["N", 0.0, 0.8333, 0.2195], ["N", 1.0, 0.3333, 0.2195], ["H", 0.3333, 1.0, 0.2398], ["H", 0.1667, 0.1667, 0.2398], ["H", 0.3333, 0.5, 0.2398], ["H", 0.5, 0.8333, 0.2398], ["H", 0.6667, 0.6667, 0.2398], ["H", 0.6667, 0.1667, 0.2398], ["H", 0.8333, 0.5, 0.2398], ["H", 0.0, 0.8333, 0.2398], ["H", 1.0, 0.3333, 0.2398], ["O", 0.0673, 0.6906, 0.8701], ["Ta", 0.5879, 0.1502, 0.9372], ["O", 0.2785, 0.6833, 0.8368], ["O", 0.4639, 0.9932, 0.5943], ["Ta", 0.3266, 0.5538, 0.9466], ["O", 0.7645, 0.6981, 0.9119], ["O", 0.1678, 0.8162, 0.964], ["Nb", 0.5708, 0.4442, 0.8786], ["O", 0.6729, 0.8012, 0.595], ["O", 0.6904, 0.5199, 0.6334], ["O", 0.5878, 0.6007, 0.8651], ["O", 0.8049, 0.5362, 0.7322], ["Nb", 0.6121, 0.385, 0.7433], ["O", 0.8891, 0.1903, 0.9593], ["O", 0.0092, 0.0219, 0.9625], ["O", 0.8718, 0.7863, 0.6909], ["O", 0.0039, 0.0716, 0.6871], ["Ta", 0.2011, 0.3393, 0.8838], ["O", 0.0281, 0.2924, 0.9136], ["O", 0.5144, 0.5139, 0.594], ["O", 0.3329, 0.2182, 0.962], ["O", 0.9289, 0.2473, 0.8183], ["Ta", 0.6162, 0.4609, 0.8127], ["Ta", 0.3565, 0.2657, 0.9264], ["O", 0.3005, 0.4458, 0.8505], ["O", 0.5594, 0.7358, 0.8236], ["O", 0.3096, 0.7277, 0.6513], ["Nb", 0.4808, 0.757, 0.6709], ["O", 0.1623, 0.8229, 0.595], ["O", 0.2827, 0.2824, 0.7011], ["O", 0.0224, 0.981, 0.5947], ["Nb", 0.9513, 0.3944, 0.933], ["O", 0.5527, 0.4678, 0.714], ["O", 0.5712, 0.355, 0.8438], ["O", 0.5346, 0.9383, 0.6382], ["O", 0.8541, 0.6816, 0.5951], ["Ta", 0.1639, 0.1532, 0.613], ["O", 0.3113, 0.4288, 0.9166], ["O", 0.0703, 0.1948, 0.8607], ["O", 0.0664, 0.9893, 0.6435], ["O", 0.4424, 0.5676, 0.7521], ["Nb", 0.6005, 0.8552, 0.9004], ["O", 0.2724, 0.8061, 0.9063], ["O", 0.8398, 0.0626, 0.6444], ["O", 0.7101, 0.8898, 0.8686], ["O", 0.6618, 0.3987, 0.7822], ["O", 0.1301, 0.2785, 0.595], ["Nb", 0.3913, 0.4727, 0.7213], ["Nb", 0.2521, 0.8415, 0.6773], ["O", 0.7739, 0.1195, 0.5933], ["Nb", 0.8084, 0.4549, 0.6186], ["O", 0.5459, 0.434, 0.9185], ["Nb", 0.858, 0.9152, 0.6676], ["Ta", 0.13, 0.7328, 0.9312], ["O", 0.0375, 0.8175, 0.9145], ["O", 0.6291, 0.2869, 0.9633], ["O", 0.5173, 0.6977, 0.9247], ["O", 0.966, 0.6477, 0.6377], ["Ta", 0.0108, 0.8106, 0.6209], ["O", 0.1683, 0.5679, 0.9328], ["Ta", 0.1924, 0.1404, 0.6781], ["Nb", 0.7152, 0.0969, 0.6276], ["O", 0.2475, 0.2458, 0.6462], ["Ta", 0.2905, 0.3779, 0.7746], ["O", 0.7615, 0.4953, 0.881], ["Nb", 0.0133, 0.1571, 0.8239], ["Nb", 0.668, 0.6513, 0.9444], ["O", 0.7449, 0.6454, 0.8182], ["Ta", 0.3427, 0.8424, 0.6159], ["O", 0.16, 0.2264, 0.7973], ["O", 0.8199, 0.9775, 0.9175], ["O", 0.6768, 0.8683, 0.6794], ["O", 0.438, 0.1512, 0.9189], ["O", 0.2536, 0.0108, 0.6862], ["O", 0.1601, 0.1659, 0.9149], ["O", 0.8793, 0.7822, 0.8617], ["O", 0.3271, 0.6977, 0.5955], ["O", 0.6995, 0.8062, 0.9643], ["O", 0.4174, 0.8713, 0.6921], ["Ta", 0.7428, 0.7995, 0.8401], ["O", 0.0133, 0.8222, 0.741], ["O", 0.3118, 0.1644, 0.5949], ["O", 0.7687, 0.279, 0.9211], ["O", 0.7633, 0.2815, 0.6376], ["O", 0.4398, 0.7672, 0.8791], ["O", 0.8286, 0.7997, 0.6372], ["O", 0.9541, 0.5617, 0.9181], ["O", 0.5884, 0.0045, 0.9116], ["Ta", 0.371, 0.5874, 0.8249], ["O", 0.4146, 0.3263, 0.7569], ["O", 0.4047, 0.6103, 0.6948], ["O", 0.871, 0.9606, 0.8212], ["O", 0.676, 0.3589, 0.5929], ["O", 0.2213, 0.8839, 0.6401], ["O", 0.5983, 0.2353, 0.7313], ["O", 0.3654, 0.7038, 0.9683], ["O", 0.2, 0.3948, 0.9659], ["O", 0.1669, 0.5017, 0.8821], ["O", 0.9555, 0.4585, 0.9668], ["Nb", 0.9702, 0.1068, 0.9348], ["O", 0.9572, 0.485, 0.5957], ["O", 0.204, 0.3655, 0.7427], ["Ta", 0.2362, 0.6866, 0.8736], ["Ta", 0.907, 0.6842, 0.8889], ["O", 0.0994, 0.71, 0.6963], ["O", 0.7849, 0.6154, 0.9651], ["O", 0.4529, 0.4635, 0.8051], ["O", 0.4842, 0.5242, 0.964], ["Nb", 0.9387, 0.7021, 0.7162], ["O", 0.5229, 0.6643, 0.6431], ["Nb", 0.638, 0.647, 0.6173], ["O", 0.3608, 0.3005, 0.8824], ["O", 0.2658, 0.5192, 0.794], ["O", 0.5284, 0.0112, 0.963]]}, "definitions": "The barrier for holes is the channel's valence edge less the insulator's, and that for electrons is the insulator's conduction edge less the channel's. By our own rule, the glass's valence edge passes over one filled level for every 20 anions, which in oxides usually puts it 0.2 to 0.7 eV under the highest, and with nitrogen can put it further. Its conduction edge passes over up to as many empty levels that are spread over fewer than ten atoms.", "run_times": ["r²SCAN and HSE06 on the channel's crystal (4 atoms): 11 s on 16 vCPUs (Intel Xeon).", "melt, quench and vibrations of the glass with PET-MAD, 6 runs (98 atoms): 1,525 to 1,622 s each on 4 vCPUs (AMD EPYC).", "r²SCAN relaxation of the glass in the DFT code, 6 runs (98 atoms): 204 to 607 s each on 16 vCPUs (AMD EPYC, Intel Xeon).", "levels of the glass in the DFT code, once with HSE06 and twice with dielectric-dependent PBE0, 6 runs (98 atoms): 235 to 574 s each on 16 vCPUs (AMD EPYC, Intel Xeon).", "melt and quench of the insulator on the channel with PET-MAD, 10 runs (282 atoms): 754 to 1,486 s each on 16 vCPUs (AMD EPYC, Intel Xeon).", "r²SCAN relaxation of the stack in the DFT code, 10 runs (372 atoms): 344 to 910 s each on 16 vCPUs (AMD EPYC, Intel Xeon)."]}